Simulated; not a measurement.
{"formula": "C6H8Li2O10S2", "space_group": "P-1", "property": "band gap", "method": {"name": "HSE06, without phonons or spin–orbit coupling, but for the values that name the coupling", "program": "dft", "known_error": "In our tests on crystals other than halides to which it gave 4 to 6 eV, HSE06 missed 14 measured band gaps by 0.4 eV on average, nearly always too narrow, and 28 edges of absorption by as much, either way."}, "notes": ["Coordinates of k are in the reciprocal axes of the conventional cell."], "structure": {"cell": {"a": 7.586, "b": 8.741, "c": 9.22, "alpha": 83.01, "beta": 66.56, "gamma": 75.17}, "sites": [["Li", "2i", 0.211, 0.1374, 0.0598], ["Li", "2i", 0.2763, 0.4626, 0.0091], ["H", "2i", 0.028, 0.8132, 0.074], ["H", "2i", 0.1445, 0.9962, 0.8056], ["H", "2i", 0.1363, 0.2616, 0.7998], ["H", "2i", 0.2245, 0.104, 0.554], ["H", "2i", 0.2316, 0.5811, 0.3927], ["H", "2i", 0.3255, 0.3456, 0.4542], ["H", "2i", 0.341, 0.1666, 0.2881], ["H", "2i", 0.5037, 0.3496, 0.2922], ["C", "2i", 0.1837, 0.8695, 0.6319], ["C", "2i", 0.1865, 0.7204, 0.5865], ["C", "2i", 0.23, 0.9887, 0.5184], ["C", "2i", 0.2322, 0.6939, 0.4292], ["C", "2i", 0.2772, 0.9618, 0.3601], ["C", "2i", 0.279, 0.8126, 0.316], ["O", "2i", 0.0569, 0.3756, 0.1498], ["O", "2i", 0.1319, 0.891, 0.7856], ["O", "2i", 0.1146, 0.1738, 0.8764], ["O", "2i", 0.1613, 0.4269, 0.6526], ["O", "2i", 0.2514, 0.9027, 0.0447], ["O", "2i", 0.2915, 0.5489, 0.8003], ["O", "2i", 0.3032, 0.6222, 0.1144], ["O", "2i", 0.3167, 0.0748, 0.2481], ["O", "2i", 0.3897, 0.3037, 0.3482], ["O", "2i", 0.4305, 0.2454, 0.9559], ["S", "2i", 0.1421, 0.5697, 0.7312], ["S", "2i", 0.355, 0.7714, 0.1161]], "relaxed_in": "r²SCAN+rVV10", "starting_structure": "a measured one from the Crystallography Open Database"}, "values": {"band_gap_eV": 5.1, "gap_type": "direct", "valence_top_at": "zone-boundary point k = (0.5, 0, 0)", "conduction_bottom_at": "zone-boundary point k = (0.5, 0, 0)", "least_direct_gap_eV": 5.1, "band_gap_with_spin_orbit_eV": 5.1}, "ground_state": {"method": "r²SCAN+rVV10", "program": "dft", "energy_above_hull_meV_per_atom": 125, "band_gap_eV": 4.22, "magnetic_order": "none"}, "notes_on_the_results": {"notes": ["The valence bands are as high at the zone-boundary point k = (0, 0.5, 0), to within 0.01 eV.", "Spin–orbit coupling doesn't change the gap in r²SCAN on this structure, and so is taken not to change HSE06's."]}, "run_times": {"this_property": ["HSE06 single point with band energies (56 atoms, 12 k-points, bands at 7 k-points): 35 s on 16 vCPUs (AMD EPYC).", "r²SCAN single point, 2 runs (56 atoms): 9 s (3×3×3 k-mesh) and 23 s (80 k-points) on 16 vCPUs (AMD EPYC).", "r²SCAN single point with band energies, 2 runs (56 atoms, 3×3×3 k-mesh): 23 s (bands at 47 k-points) and 35 s (bands at 107 k-points) on 16 vCPUs (AMD EPYC).", "r²SCAN+SOC single point with band energies (56 atoms, 3×3×3 k-mesh, with a search for the band edges over many further k-points): 34 s on 16 vCPUs (AMD EPYC).", "Together these used 42 vCPU-minutes.", "Of these, the runs added for a study of the band edges with spin–orbit coupling (methods run: r²SCAN, r²SCAN+SOC) used 33 vCPU-minutes.", "A calculation may also rest on runs that weren't added for it."]}}